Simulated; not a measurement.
{"formula": "Hf4Ir7Ga6", "space_group": "Im-3m", "property": "orbital make-up of the electronic states", "method": {"name": "r²SCAN, with Löwdin's projections of the states", "program": "our DFT code", "known_error": "In our tests on 61 crystals, our DFT code and VASP agreed within 0.05 eV on a centre and 1 point on a share nine times in ten, but another choice of orbitals often changes a share by 10 to 60% of itself, and typically moves a centre by 0.1 eV, or by 0.3 for an early metal's d and 0.7 for a metal's p."}, "notes": ["Our DFT code projects the states on free atoms' orbitals, made orthogonal by Löwdin's method, and our own script averages over energy, so counts and shares are approximate.", "A shell's centre is the mean energy of the middle 80% of its filled states, over all its element's atoms, and its marks are the means around their 10% and 90% points. Its count includes its share of the bonds, so a formally empty shell has one too.", "Energies are from the Fermi level, and states are counted down to −12 eV, or −17 for Hf 5d, Ga 4s and Ga 4p. A shell may have gaps between its marks, so its centre is a mean and needn't be a level. Weight in a distant band can pull a mark far out, and the centre too.", "Densities of states are of both spins, and are converged to about 5%, except beside narrow peaks and in dips. Those at the Fermi level are averaged over about 0.1 eV, so beside a steep edge they take in its tail.", "The rest of the states lies in shells that aren't named, such as most elements' outer s, or in no orbital, as between the atoms. Most metals' empty p shells aren't projected on, so their neighbours' counts and shares take in part of that weight.", "These states are calculated without spin–orbit coupling, which would split Hf 5d and Ir 5d."], "values": {"filled_shells": {"Hf 5d": {"electrons_per_atom": 2.8, "centre_eV": -3.18, "lower_mark_eV": -6.8, "upper_mark_eV": -0.6}, "Ir 5d": {"electrons_per_atom": 7.9, "centre_eV": -3.09, "lower_mark_eV": -5.4, "upper_mark_eV": -1.0}, "Ga 4s": {"electrons_per_atom": 1.1, "centre_eV": -7.32, "lower_mark_eV": -9.6, "upper_mark_eV": -2.5}, "Ga 4p": {"electrons_per_atom": 2.4, "centre_eV": -3.53, "lower_mark_eV": -7.3, "upper_mark_eV": -0.6}}, "states_at_the_fermi_level_per_eV_per_atom": 0.74, "mean_states_per_eV_per_atom_in_ranges_from_the_fermi_level": {"−1.5 to 0 eV": 0.7, "−0.3 to 0 eV": 0.56, "0 to 0.3 eV": 0.58, "0 to 1.5 eV": 0.26}, "shares_at_the_fermi_level_percent": {"Ir 5d": 56, "Hf 5d": 19, "Ga 4p": 15, "the rest": 9}, "states_at_the_fermi_level_per_eV_per_atom_of_its_element": {"Hf 5d": 0.6, "Ir 5d": 1.01, "Ga 4s": 0.01, "Ga 4p": 0.31}}, "structure": {"cell": {"a": 8.147}, "sites": [["Hf", "8c", 0.25, 0.25, 0.25], ["Ir", "2a", 0, 0, 0], ["Ir", "12d", 0.25, 0, 0.5], ["Ga", "12e", 0.3068, 0, 0]], "relaxed_in": "r²SCAN", "starting_structure": "a calculated one from the Alexandria database"}, "ground_state": {"method": "r²SCAN", "program": "our DFT code", "energy_above_hull_meV_per_atom": 48, "magnetic_order": "none"}, "notes_on_the_results": {"notes": ["Within 1.5 eV of the Fermi level the density of states, per eV and atom and averaged over about 0.1 eV, is highest (1.16) at −1.10 eV. It stays above half of that from −1.98 to −0.63 eV, which reaches beyond those 1.5 eV. Unaveraged, it is under 0.002, as in a gap or a very light band, from about +0.58 to +0.93 eV."]}, "run_times": {"this_property": ["Our DFT code, r²SCAN single point with density of states (17 atoms, 6×6×6 k-mesh, 12×12×12 k-mesh for the density of states): 37 s on 16 vCPUs (Intel Xeon)."]}}